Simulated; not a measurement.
{"formula": "Cu3(SeO3)2Cl2", "space_group": "C2/m", "property": "electronic permittivity and Born charges", "method": {"name": "HSE06 perturbation theory, with the ions held, on the structure from r²SCAN+rVV10, in its magnetic order", "program": "dft", "known_error": "In our tests of HSE06 on 15 magnetic insulators, beside four in which it gave no value or didn't finish, the electronic permittivity was typically 6% from the measured one, and no crystal's mean error was much over 10%, except in two compounds of Eu, whose values were 20 and 51% too high, but no tested crystal was made of layers or chains."}, "notes": ["The indices and the reflectance, at normal incidence, hold well below the gap and above the vibrations, and the polarisability is by Clausius and Mossotti's relation. A single permittivity is a mean over directions, and the single index and the reflectance follow from the mean electronic permittivity. The principal indices are listed lowest first, and the birefringence is their spread.", "Tensors have x along a and y in the plane of a and b, and a Born tensor is that of the atom at its site's listed position, with a row for each direction of the field. An element's sites are numbered in the structure's order.", "The structure's stability wasn't tested in HSE06.", "The remaining notes are on the crystal's structure and ground state.", "r²SCAN binds monovalent Cu in oxides too weakly against divalent Cu and the metal, by about 0.1 eV for each Cu atom in our test against measurement. So it makes Cu₂O unstable against CuO and Cu, though the real one is stable. r²SCAN binds monovalent Cu in halides too weakly against divalent Cu and the metal, by 0.3 to 0.5 eV for each Cu atom in our tests against measurement. So it makes the real CuCl, CuBr and CuI unstable, and halides with less Cu too stable.", "Without a U, the gap in r²SCAN+rVV10 of a compound with moments on an open d shell can be several times too narrow.", "r²SCAN+rVV10 can choose the wrong magnetic order, or give one to a crystal that really has none."], "caution": "Some of these results are doubtful; see the notes after them.", "structure": {"cell": {"a": 8.96, "b": 6.164, "c": 7.545, "beta": 110.69}, "sites": [["Cu", "2a", 0, 0, 0], ["Cu", "4i", 0.4154, 0, 0.1645], ["Se", "4i", 0.1601, 0, 0.7353], ["Cl", "4i", 0.2904, 0, 0.3722], ["O", "4i", 0.3539, 0, 0.8675], ["O", "8j", 0.0821, 0.1913, 0.8524]], "relaxed_in": "r²SCAN+rVV10", "starting_structure": "a measured one from the Crystallography Open Database"}, "values": {"electronic_permittivity": 3.8, "refractive_index": 1.95, "principal_refractive_indices": [1.784, 2.018, 2.034], "birefringence": 0.251, "reflectance_below_the_gap": 0.103, "electronic_polarisability_Å3_per_formula_unit": 22.5, "electronic_permittivity_tensor": [[3.89, 0, -0.42], [0, 4.07, 0], [-0.42, 0, 3.42]], "born_charges_e": [{"site": "Cu1", "mean": 1.96, "tensor": [[2.66, 0, -0.91], [0, 1.19, 0], [-0.63, 0, 2.03]]}, {"site": "Cu2", "mean": 2.26, "tensor": [[2.11, 0, 0.15], [0, 2.79, 0], [-0.15, 0, 1.87]]}, {"site": "Se", "mean": 2.98, "tensor": [[3.55, 0, -0.22], [0, 3.25, 0], [-0.17, 0, 2.14]]}, {"site": "Cl", "mean": -1.19, "tensor": [[-1.11, 0, 0.2], [0, -1.2, 0], [0.33, 0, -1.25]]}, {"site": "O1", "mean": -1.76, "tensor": [[-2.65, 0, -1.17], [0, -0.94, 0], [-0.29, 0, -1.68]]}, {"site": "O2", "mean": -1.63, "tensor": [[-1.61, 0.22, 0.74], [0.33, -2.24, -0.35], [0.3, 0.11, -1.05]]}]}, "ground_state": {"method": "r²SCAN+rVV10", "program": "dft", "energy_above_hull_meV_per_atom": 1, "magnetic_order": "antiferromagnetic"}, "notes_on_the_results": {"notes": ["Light that passes straight through the layers has indices of 1.960 and 2.018, which differ by 0.057.", "Where the gap without exact exchange is narrow or closed, as it is here, HSE06's electronic permittivity can be far off."]}, "run_times": {"this_property": ["HSE06 single point (26 atoms, 24 k-points, spin-polarised): 38 s on 16 vCPUs (AMD EPYC).", "HSE06 DFPT permittivity and Born charges with their ground state (26 atoms, 24 k-points, further k-points of its own for the field's response, spin-polarised): 22 min on 32 vCPUs (Intel Xeon).", "Together these used 12 vCPU-hours."]}}